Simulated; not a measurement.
{"formula": "NaBaSbS3", "space_group": "P2_1/c", "property": "spin–orbit splittings at the band edges", "method": {"name": "r²SCAN with spin–orbit coupling", "program": "dft", "known_error": "In our tests on 11 semiconductors with no atom heavier than tellurium, r²SCAN's split-off energies were typically 5% under the measured ones (in Carrier and Wei, arXiv:cond-mat/0403409), while its gaps are usually too narrow, and its spin splittings have had only one test against measurement (Sakano et al., arXiv:1205.3005)."}, "notes": ["The bands, and so the gap, were made self-consistent with spin–orbit coupling, with no atom moved.", "The crystal has an inversion, which with time reversal keeps every level twofold, so no band's spins are split.", "Coordinates of k are in the reciprocal axes of the conventional cell.", "The remaining notes are on the crystal's structure and ground state.", "The gap in r²SCAN+rVV10 is typically 20 to 30% too narrow, by our tests."], "values": {"r²SCAN_gap_without_the_coupling_eV": 2.31, "r²SCAN_gap_with_the_coupling_eV": 2.25, "valence_top_at": "zone-boundary point k = (0.5, 0, 0)", "conduction_bottom_at": "zone-boundary point k = (0.5, 0, 0)", "valence_spin_splitting_meV": 0, "valence_spin_splitting_coefficient_α_eV_Å": 0, "conduction_spin_splitting_meV": 0, "conduction_spin_splitting_coefficient_α_eV_Å": 0}, "structure": {"cell": {"a": 6.059, "b": 14.215, "c": 7.785, "beta": 105.29}, "sites": [["Na", "4e", 0.2471, 0.2098, 0.0674], ["Ba", "4e", 0.3319, 0.5816, 0.7266], ["Sb", "4e", 0.127, 0.5976, 0.1656], ["S", "4e", 0.1946, 0.0421, 0.8581], ["S", "4e", 0.2414, 0.7175, 0.3924], ["S", "4e", 0.2866, 0.1199, 0.3901]], "relaxed_in": "r²SCAN+rVV10", "starting_structure": "a measured one from the Crystallography Open Database"}, "ground_state": {"method": "r²SCAN+rVV10", "program": "dft", "energy_above_hull_meV_per_atom": 0, "magnetic_order": "none"}, "notes_on_the_results": {"notes": ["Without the coupling, the conduction edge at the zone-boundary point k = (0.5, 0, 0) has three levels within 128 meV. With it, the second pair of levels there lies 165 meV higher than the first, and the third 172 meV higher. The closest fit to one threefold level has a split-off energy of 135 meV. That doesn't count as a value, since the fit misses one of the levels by 31 meV.", "Without the coupling, the valence edge isn't a threefold level that lies clear of the other bands, so it gets no split-off energy."]}, "run_times": {"this_property": ["r²SCAN single point (24 atoms, 20 k-points): 15 s on 4 vCPUs (AMD EPYC).", "r²SCAN single point (24 atoms, 72 k-points): 23 s on 16 vCPUs (AMD EPYC).", "r²SCAN single point with band energies, 3 runs (24 atoms, 20 k-points): from 11 s (bands at 15 k-points) to 26 s (bands at 50 k-points) on 16 vCPUs (AMD EPYC), summing to 51 s.", "r²SCAN+SOC single point with band energies (24 atoms, 20 k-points, with a search for the band edges over many further k-points): 23 s on 16 vCPUs (AMD EPYC).", "Together these used 27 vCPU-minutes."]}}